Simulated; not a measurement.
{"formula": "HfNiSn", "space_group": "F-43m", "property": "band gap under pressure", "method": {"name": "r²SCAN, from cells of slightly less and more volume with the shape and atoms relaxed, at 0 K", "program": "dft", "known_error": "In our tests of r²SCAN on nine mostly stiff crystals without moments, the gap's dE/d ln V was on average 1.0 eV from the measured one and its dE/dP 7 meV per GPa, though a soft crystal's error per GPa can be many times that."}, "notes": ["The slopes leave out spin–orbit coupling, which can change them.", "The remaining notes are on the crystal's structure and ground state.", "In an intermetallic compound, boride, carbide or silicide of a transition metal, the gap in r²SCAN can be too wide as well as too narrow."], "caution": "Some of these results are doubtful; see the notes after them.", "values": {"gap_slope_with_pressure_meV_per_GPa": 5.3, "gap_slope_with_log_volume_eV": -0.74, "least_direct_gap_slope_with_log_volume_eV": 0.21, "hydrostatic_bulk_modulus_GPa": 138}, "structure": {"cell": {"a": 6.077}, "sites": [["Hf", "4a", 0, 0, 0], ["Ni", "4c", 0.25, 0.25, 0.25], ["Sn", "4b", 0.5, 0.5, 0.5]], "relaxed_in": "r²SCAN", "starting_structure": "a calculated one from the Materials Project"}, "ground_state": {"method": "r²SCAN", "program": "dft", "energy_above_hull_meV_per_atom": 0, "band_gap_eV": 0.5, "band_gap_with_spin_orbit_eV": 0.43, "magnetic_order": "none"}, "notes_on_the_results": {"notes": ["With 2% less and more volume (steps of 0.02 in ln V), and the shape and atoms relaxed, the pressure changes by +2.89 and −2.65 GPa, which is a bulk modulus of 138 GPa.", "The r²SCAN gap changes by +15 meV when squeezed and by −14 meV when stretched, so dE/d ln V is −0.74 eV and dE/dP is 5.3 meV per GPa.", "The least direct gap changes by −5 meV when squeezed and by +4 meV when stretched, so its dE/d ln V is 0.21 eV and its dE/dP is −1.5 meV per GPa.", "A slope of under 1 eV in the volume is within the method's error, so even its sign is unsure.", "The remaining notes are on the crystal's structure and ground state.", "Learned potentials relaxed some other structures of this formula and put them higher, and DFT didn't calculate them, so one may still be lower."]}, "run_times": {"this_property": ["r²SCAN relaxation in a fixed cell, 3 runs (3 atoms, 9×9×9 k-mesh, 1 step): 6 to 7 s each on 4 vCPUs (AMD EPYC), summing to 19 s.", "r²SCAN single point with band energies, 3 runs (3 atoms, bands at 33 k-points): from 5 s to 6 s (both of those: 7×7×7 k-mesh) on 4 vCPUs (AMD EPYC), summing to 17 s.", "Together these used 2.4 vCPU-minutes."]}}